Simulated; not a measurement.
{"formula": "SrAgF5", "space_group": "C2/c", "property": "electronic permittivity and Born charges", "method": {"name": "HSE06 perturbation theory, with the ions held, on the structure from r²SCAN, in its magnetic order and averaged over that order's domains", "program": "dft", "known_error": "In our tests of HSE06 on 15 magnetic insulators, beside four in which it gave no value or didn't finish, the electronic permittivity was typically 6% from the measured one, and no crystal's mean error was much over 10%, except in two compounds of Eu, whose values were 20 and 51% too high, but no tested crystal had a moment on a 4d or 5d metal."}, "notes": ["The indices and the reflectance, at normal incidence, hold well below the gap and above the vibrations, and the polarisability is by Clausius and Mossotti's relation. A single permittivity is a mean over directions, and the single index and the reflectance follow from the mean electronic permittivity. The principal indices are listed lowest first, and the birefringence is their spread.", "Tensors have x along a and y in the plane of a and b, and a Born tensor is that of the atom at its site's listed position, with a row for each direction of the field. An element's sites are numbered in the structure's order.", "The structure's stability wasn't tested in HSE06.", "The remaining notes are on the crystal's structure and ground state.", "r²SCAN can choose the wrong magnetic order, or give one to a crystal that really has none."], "caution": "Some of these results are doubtful; see the notes after them.", "structure": {"cell": {"a": 9.648, "b": 6.857, "c": 8.151, "beta": 115.01}, "sites": [["Ag", "4a", 0, 0, 0], ["Sr", "4e", 0, 0.4555, 0.25], ["F", "4e", 0, 0.0664, 0.25], ["F", "8f", 0.0107, 0.3012, 0.9775], ["F", "8f", 0.2305, 0.0226, 0.6176]], "relaxed_in": "r²SCAN", "starting_structure": "a calculated one from the Alexandria database"}, "values": {"electronic_permittivity": 3.42, "refractive_index": 1.85, "principal_refractive_indices": [1.679, 1.688, 2.143], "birefringence": 0.465, "reflectance_below_the_gap": 0.089, "electronic_polarisability_Å3_per_formula_unit": 13.0, "electronic_permittivity_tensor": [[3.13, 0, -0.68], [0, 2.85, 0], [-0.68, 0, 4.28]], "born_charges_e": [{"site": "Ag", "mean": 3.24, "tensor": [[2.98, -0.41, -0.54], [-0.07, 2.84, 0.13], [-0.54, 0.71, 3.9]]}, {"site": "Sr", "mean": 2.84, "tensor": [[3.06, 0, 0.28], [0, 2.92, 0], [0.3, 0, 2.55]]}, {"site": "F1", "mean": -1.42, "tensor": [[-0.83, 0, 1.2], [0, -0.61, 0], [1.2, 0, -2.84]]}, {"site": "F2", "mean": -1.18, "tensor": [[-0.61, -0.1, 0.18], [-0.06, -2.03, 0.1], [0.18, 0.1, -0.9]]}, {"site": "F3", "mean": -1.15, "tensor": [[-2.0, -0.15, -0.65], [-0.08, -0.54, -0.04], [-0.66, -0.03, -0.91]]}]}, "ground_state": {"method": "r²SCAN", "program": "dft", "energy_above_hull_meV_per_atom": 72, "magnetic_order": "antiferromagnetic"}, "notes_on_the_results": {"notes": ["Where the gap without exact exchange is narrow or closed, as it is here, HSE06's electronic permittivity can be far off.", "The remaining notes are on the crystal's structure and ground state.", "Against the structure on which the magnetic orders were first compared, the lowest one's relaxation strains the crystal by up to 1.3% and shifts atoms by up to 0.04 Å.", "Without a U, the gap in r²SCAN of a compound with moments on an open d shell can be several times too narrow."]}, "run_times": {"this_property": ["HSE06 single point (28 atoms, 24 k-points, spin-polarised): 5.7 min on 16 vCPUs (Intel Xeon).", "HSE06 DFPT permittivity and Born charges with their ground state (28 atoms, 24 k-points, spin-polarised): 88 min on 32 vCPUs (Intel Xeon).", "Together these used 48 vCPU-hours."]}}